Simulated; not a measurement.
{"formula": "SrSbS2F", "space_group": "P-1", "property": "point defect", "of": {"defect": "Te on Sb's site", "site": ["Sb", "2i", 0.2295, 0.9635, 0.3688]}, "method": {"name": "HSE06 supercell at one k-point, with the atoms held where r²SCAN+rVV10 left them after a search in PBEsol, and corrected for its size", "program": "VASP 6.6.1, with our DFT code for the band gap and the permittivities, and pydefect 0.10.1 for the correction"}, "notes": ["Charges from +1 to −1 were calculated, in a supercell of 80 atoms whose images lie 11.7 Å apart. There, at one mean-value k-point, away from Γ, VASP relaxed twelve defect structures with PBEsol, and then, with r²SCAN+rVV10, the best at each charge that the defect held. A relaxation stops, often at its first step in the second functional, once it is predicted to gain under 4 meV more in the first or 8 meV in the second, and that gain is counted. One that runs out of steps may have up to 50 meV left. The size correction (after Kumagai and Oba) uses a static permittivity of 10.0 to 14.3 by axis. Of two sites it is on the one that is lowest at a charge of +1, by 0.04 eV in PBEsol. Its other charges were started only there, and on another site its levels may differ.", "VASP then ran HSE06 on four of the defect's structures and on the perfect cell, with the atoms held. Those are the states that were stable in r²SCAN or might become so, and the hybrid hasn't tested any other charge. The valence-band top is the perfect cell's highest level, moved by r²SCAN's step from its k-point to the true top, and the gap of 2.1 eV is HSE06's by our DFT code. These values leave out spin–orbit coupling, which hardly changes the ground state's gap.", "Only the nearest neighbours are listed, so longer bonds may be left out.", "The remaining notes are on the crystal's structure and ground state.", "The gap in r²SCAN+rVV10 is typically 20 to 30% too narrow, by our tests."], "caution": "Some of these results are doubtful; see the notes after them.", "values": {"host_band_gap_eV": 2.06, "stable_charges": [1, -1], "further_charges_may_be_stable": true, "transition_levels": [{"charges": "+1/-1", "above_valence_band_eV": 1.38, "below_conduction_band_eV": 0.68}]}, "structure": {"cell": {"a": 5.785, "b": 5.857, "c": 13.34, "alpha": 85.58, "beta": 86.12, "gamma": 89.84}, "sites": [["Sr", "2i", 0.2318, 0.4792, 0.106], ["Sr", "2i", 0.2682, 0.0162, 0.8939], ["Sb", "2i", 0.2295, 0.9635, 0.3688], ["Sb", "2i", 0.2735, 0.5975, 0.6318], ["S", "2i", 0.1599, 0.3813, 0.3772], ["S", "2i", 0.2186, 0.9615, 0.1909], ["S", "2i", 0.2809, 0.5278, 0.8093], ["S", "2i", 0.335, 0.0203, 0.6291], ["F", "2i", 0.0001, 0.2489, 0.9993], ["F", "2i", 0.5, 0.2516, 0.9992]], "relaxed_in": "r²SCAN+rVV10", "starting_structure": "a calculated one from the Open Quantum Materials Database"}, "ground_state": {"method": "r²SCAN+rVV10", "program": "our DFT code", "energy_above_hull_meV_per_atom": 0, "magnetic_order": "none"}, "notes_on_the_results": {"notes": ["As the Fermi level rises through the gap, the defect's charge goes from +1 to −1. (+1/−1) lies 1.38 eV above the valence-band top and 0.68 eV below the conduction-band bottom. It takes more than one electron at once, but there the charge 0 lies 0.06 eV higher, so near that a negative U isn't shown.", "Counting from the valence-band top, the study from r²SCAN+rVV10's energies, in the same gap, has (+1/0) at 1.19 eV; (0/−1) unsettled at 1.50 eV. That study's energy at a charge of 0 isn't plain r²SCAN's, whose self-interaction tends to spread a carrier. The trapped electron's energy is taken from its orbital, as calculated in the same structure without that carrier. Not all of that study's levels are settled.", "At a charge of +1, it has 3 S at 2.32 to 2.42 Å, where Sb had 3 S at 2.38 to 2.52 Å. At a charge of −1, it has 2 S at 2.39 Å, where Sb had 3 S at 2.38 to 2.52 Å (of which 1 S is now 3.12 Å away), and lies 0.4 Å off the site.", "With self-interaction taken out, the study in r²SCAN traps an electron 0.87 eV from the conduction-band bottom, at a charge of 0. Methods can differ by half an eV or more on such a carrier, even on one structure."], "on_the_method": {"known_error": "Twenty donors' levels were 0.13 eV from measured ones on average, but the eight deeper than 0.1 eV were 0.3 off and the worst 1.2."}}, "run_times": {"this_property": ["Our DFT code, r²SCAN single point (20 atoms, 24 k-points): 19 s on 4 vCPUs (AMD EPYC).", "Our DFT code, r²SCAN single point (20 atoms, 100 k-points): 16 s on 16 vCPUs (AMD EPYC).", "Our DFT code, r²SCAN single point with band energies, 3 runs (20 atoms, 24 k-points): from 8 s (bands at 15 k-points) to 13 s (bands at 70 k-points) on 16 vCPUs (AMD EPYC), summing to 33 s.", "Our DFT code, HSE06 single point with band energies (20 atoms, 24 k-points, bands at 3 k-points): 2.0 min on 32 vCPUs (Intel Xeon).", "Our DFT code, r²SCAN single point with band energies (20 atoms, 50 k-points, bands at 4 k-points): 13 s on 16 vCPUs (Intel Xeon).", "Our DFT code, r²SCAN DFPT Γ-point phonons, permittivity and Born charges with their ground state (20 atoms, 36 k-points, further k-points of its own for the field's response): 4.0 min on 16 vCPUs (Intel Xeon).", "pydefect, finite-size charge corrections, 18 runs: 2 to 4 s each on 4 vCPUs, summing to 48 s.", "Its runs, timed or not, include those on the perfect crystal, and the semilocal search for the defect's structures."]}}